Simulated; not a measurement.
{"formula": "BaHf(AsO4)2", "space_group": "C2/m", "property": "Seebeck coefficient against doping and temperature", "of": {"carriers": "electrons"}, "method": {"name": "Boltzmann equation at a constant relaxation time, on HSE06's bands with spin–orbit coupling, as our own script fitted them to its levels and r²SCAN's", "program": "The DFT code and BoltzTraP2 26.3.1", "known_error": "In our only tests with gaps over 1 eV in r²SCAN, on three oxides and TiCoSb, whose gaps reach 2.2 eV, it fell short of all 14 measured coefficients, typically by a third."}, "notes": ["BoltzTraP2 interpolated the bands from 170 k-points that symmetry leaves distinct, and misses further points near the edges by about 1 meV.", "Each mass is that of one parabolic band with as many electrons and the same conductivity or Seebeck coefficient.", "The values without an axis are for grains of all orientations side by side. In so low a symmetry the axes are the conductivity's principal ones, which are found anew at each doping and temperature.", "While one sign of carrier conducts, the coefficient depends on how the relaxation time changes with energy, and not on its length. The second set of values has scattering in proportion to the density of states, which in doped crystals missed measurements by more, nearly always falling short, and sometimes had the wrong sign.", "The highest power factor is sought among the dopings of 10¹⁷ to 10²¹ per cm³ that give the coefficient the carriers' own sign, and leave the Fermi level within 0.5 eV of the gap.", "Doping only moves the Fermi level in the static crystal's bands, which is crude at 10²¹ per cm³. Phonon drag and polarons are left out, and whether the crystal can be so doped or so heated isn't calculated.", "The remaining notes are on the crystal's structure and ground state.", "The gap in r²SCAN is typically 20 to 30% too narrow, by our tests."], "structure": {"cell": {"a": 8.609, "b": 5.567, "c": 7.973, "beta": 93.61}, "sites": [["Ba", "2a", 0, 0, 0], ["Hf", "2c", 0, 0, 0.5], ["As", "4i", 0.3688, 0, 0.7162], ["O", "4i", 0.2328, 0, 0.5562], ["O", "4i", 0.3074, 0, 0.9091], ["O", "8j", 0.0194, 0.252, 0.3083]], "relaxed_in": "r²SCAN", "starting_structure": "a calculated one, made by putting other elements into a structure from the Materials Project or the Crystallography Open Database and relaxing it with the learned potential PET-OMat"}, "values": {"net_doping_per_cm3": [1e+18, 1e+19, 1e+20, 1e+21], "seebeck_coefficient_microvolt_per_K": {"300 K": [-436, -252, -136, -37], "600 K": [-589, -394, -218, -70], "900 K": [-656, -458, -268, -96]}, "seebeck_coefficient_with_scattering_by_density_of_states_microvolt_per_K": {"300 K": [-346, -157, -18, -27], "600 K": [-466, -272, -109, -47], "900 K": [-549, -353, -174, -63]}, "seebeck_coefficient_by_axis_microvolt_per_K": {"best conducting": {"300 K": [-450, -268, -152, -38], "600 K": [-607, -412, -231, -74], "900 K": [-669, -471, -279, -104]}, "second": {"300 K": [-438, -254, -139, -37], "600 K": [-592, -396, -220, -67], "900 K": [-655, -457, -266, -87]}, "third": {"300 K": [-412, -225, -96, -33], "600 K": [-545, -350, -179, -62], "900 K": [-618, -421, -235, -83]}}, "conductivity_over_relaxation_time_1e18_per_ohm_m_s": {"300 K": [0.053, 0.51, 4.2, 31], "600 K": [0.041, 0.4, 3.7, 30], "900 K": [0.035, 0.35, 3.4, 28]}, "conductivity_over_relaxation_time_by_axis_1e18_per_ohm_m_s": {"best conducting": {"300 K": [0.064, 0.63, 5.8, 49], "600 K": [0.057, 0.57, 5.5, 48], "900 K": [0.053, 0.53, 5.2, 47]}, "second": {"300 K": [0.051, 0.5, 4.2, 31], "600 K": [0.04, 0.4, 3.7, 30], "900 K": [0.035, 0.35, 3.4, 28]}, "third": {"300 K": [0.043, 0.41, 2.6, 11], "600 K": [0.025, 0.24, 1.9, 11], "900 K": [0.018, 0.17, 1.6, 10]}}, "fermi_level_above_the_conduction_band_bottom_eV": {"300 K": [-0.06, 0.01, 0.1, 0.29], "600 K": [-0.2, -0.08, 0.06, 0.29], "900 K": [-0.37, -0.19, 0.0, 0.27]}, "conductivity_mass_in_electron_masses": {"300 K": [0.53, 0.55, 0.67, 0.92], "600 K": [0.69, 0.7, 0.76, 0.95], "900 K": [0.8, 0.8, 0.83, 1.0]}, "seebeck_mass_in_electron_masses": {"300 K": [0.64, 0.69, 1.1, 1.2], "600 K": [1.1, 1.1, 1.2, 1.2], "900 K": [1.2, 1.2, 1.2, 1.1]}, "highest_power_factor_over_relaxation_time_1e10_W_per_m_K2_s": {"300 K": 8.7, "600 K": 21, "900 K": 33}, "doping_at_that_power_factor_per_cm3": {"300 K": 2e+20, "600 K": 3e+20, "900 K": 4e+20}, "seebeck_coefficient_at_that_power_factor_microvolt_per_K": {"300 K": -108, "600 K": -144, "900 K": -162}, "gap_of_these_bands_eV": 6.1}, "ground_state": {"method": "r²SCAN", "program": "dft", "energy_above_hull_meV_per_atom": 0, "magnetic_order": "none"}, "notes_on_the_results": {"notes": ["The bands are r²SCAN's, corrected by a fit to HSE06's own levels at 41 k-points. Near the edges the fit misses a point that is left out of it by about 2 meV, on average.", "The bands have a gap of 6.10 eV, against a gap of 4.90 eV in r²SCAN with spin–orbit coupling.", "Within 0.3 eV of their bottom, the conduction bands have minima at Γ (one valley) and at the zone-boundary point k = (1, 0, 0) (one valley, 0.10 eV higher). Here k is in the reciprocal axes of the conventional cell. Valleys with a barrier of under 15 meV between them count as one."]}, "run_times": {"this_property": ["r²SCAN+SOC single point with band energies, 5 runs (12 atoms, 48 k-points): from 6 s (bands at 4 k-points) to 39 s (bands at 128 k-points) on 16 vCPUs, summing to 95 s.", "Gaussian-process model of a hybrid's correction to the bands, 3 runs: 2 s each on 4 vCPUs, summing to 6 s.", "HSE06+SOC single point with band energies, 2 runs (12 atoms, 24 k-points, light settings): 69 s (bands at 12 k-points) and 2.1 min (bands at 18 k-points) on 16 vCPUs (Intel Xeon).", "BoltzTraP2, band interpolation and Boltzmann transport (12 atoms, 12 bands, 170 irreducible k-points): 5 s on 4 vCPUs (AMD EPYC).", "BoltzTraP2, band interpolation and search for valleys (12 atoms, 12 bands, 170 irreducible k-points): 3 s on 4 vCPUs (AMD EPYC).", "Together these used 78 vCPU-minutes."]}}